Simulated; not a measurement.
{"formula": "LuV0.75Cr0.25O3", "space_group": "Pnma", "property": "random alloy", "of": {"alloy": "LuV1-xCrxO3", "x": 0.25}, "method": {"name": "r²SCAN+U (U = 1 eV on V and 1 eV on Cr) on a special quasirandom cell of 80 atoms, at 0 K and without the entropy of mixing; the gap is HSE06's without spin–orbit coupling, from that cell's highest filled level to its lowest empty one", "program": "The DFT code, and icet 4.0 for the arrangement", "known_error": "In our tests on 44 magnetic insulators of 3d metals, HSE06 missed the measured gap, mostly an edge of absorption, by 0.7 eV on average, and was usually too wide."}, "notes": ["The gap is that of one small arrangement, whose outermost levels may lie on a few atoms, so it can differ in a larger cell.", "In our tests two codes' mixing energies differed by up to 1.3 meV per atom, which here would be 0.03 eV in the interaction parameter.", "r²SCAN+U can choose the wrong magnetic order for an end member, or give one to a crystal that really has none.", "The cell holds only 4 Cr atoms, so it is a rough stand-in for a random alloy.", "The distances are means over each shared site's 6 nearest atoms.", "The formation energy is relative to hcp Lu (ferromagnetic in r²SCAN, unlike the real metal; the moments lower that metal by about 25 meV per Lu atom), V's fitted energy, Cr's fitted energy and O₂'s fitted energy."], "structure": {"cell": {"a": 5.605, "b": 7.48, "c": 5.188}, "sites": [["Lu", "4c", 0.0732, 0.25, 0.4783], [{"V": 0.75, "Cr": 0.25}, "4a", 0, 0, 0], ["O", "4c", 0.4511, 0.25, 0.6234], ["O", "8d", 0.1884, 0.5613, 0.6903]], "relaxed_in": "r²SCAN+U", "starting_structure": "one between the relaxed LuVO3 and LuCrO3, both begun in the structure of LuVO3, which is a calculated one from the Materials Project"}, "values": {"band_gap_eV": 2.53, "mixing_energy_meV_per_atom": 1.6, "interaction_parameter_eV_per_shared_site": 0.044, "formation_energy_eV_per_atom": -3.238, "net_spin_moment_μB_per_atom": 0.45, "mean_sizes_of_spin_moments_in_atomic_spheres_μB": {"V": 1.51, "Cr": 2.43}, "density_g_per_cm3": 8.37, "volume_Å3_per_atom": 10.87, "volume_above_vegards_law_percent": 0.0, "mean_nearest_neighbour_distances_Å": {"V–O": 2.01, "Cr–O": 2.0}}, "ground_state": {"method": "r²SCAN+U", "program": "dft", "energy_above_hull_meV_per_atom": 2}, "notes_on_the_results": {"notes": ["The cell's spins were started in the ferromagnetic order that was found for LuVO3, with its ions' orbitals filled as in the end members. Another cell, which was started in LuCrO3's order, gave a mixing energy of 3.6 meV per atom, at x = 0.25. No other start was tried, so a lower state may exist, and a real alloy's spins may be disordered. The mixing energy is taken from each end member's own lowest state, which for LuCrO3 is antiferromagnetic.", "The structure is the supercell's average, in LuVO3's symmetry, and the atoms lie up to 0.05 Å from its sites. A learned potential took the relaxation's first steps, and DFT finished it."]}, "run_times": {"this_property": ["r²SCAN+U single point, 14 runs (20 atoms): from 8 s (24 k-points, spin-polarised, light settings) to 52 s (180 k-points, spin-polarised) on 4 vCPUs, summing to 6.1 min.", "r²SCAN+U single point, 17 runs (spin-polarised): from 15 s (20 atoms, 54 k-points, light settings) to 63 s (40 atoms, 96 k-points) on 16 vCPUs (AMD EPYC), summing to 8.3 min.", "r²SCAN+U search for the lowest filling of the orbitals, 2 runs (20 atoms, 18 k-points, spin-polarised, light settings): 2.2 to 14 min each on 4 vCPUs (Intel Xeon).", "r²SCAN+U relaxation (20 atoms, 90 k-points, spin-polarised, 9 steps): 2.0 min on 4 vCPUs (AMD EPYC 9R45).", "r²SCAN+U relaxation, 2 runs (spin-polarised, 4 steps): 45 s (20 atoms, 192 k-points) and 65 s (40 atoms, 3×3×3 k-mesh) on 16 vCPUs (AMD EPYC).", "r²SCAN+U single point with band energies, 3 runs (20 atoms, 192 k-points, spin-polarised): from 30 s (bands at 7 k-points) to 2.5 min (bands at 74 k-points) on 4 vCPUs, summing to 4.3 min.", "The learned potential PET-OMat, first guess at the structure, which DFT may not use (20 atoms): 12 s on 4 vCPUs (Intel Xeon).", "r²SCAN+U single point, 10 runs (20 atoms): from 15 s (54 k-points, light settings) to 26 s (54 k-points, spin-polarised, light settings) on 4 vCPUs (AMD EPYC), summing to 3.5 min.", "r²SCAN+U single point, 16 runs (spin-polarised): from 12 s (40 atoms, 3×3×3 k-mesh, light settings) to 8.0 min (80 atoms, 48 k-points) on 16 vCPUs (AMD EPYC), summing to 12 min.", "r²SCAN+U single point (80 atoms, 48 k-points, spin-polarised): 17 min on 32 vCPUs (AMD EPYC).", "r²SCAN+U relaxation, 4 runs (spin-polarised): from 17 s (20 atoms, 54 k-points, 5 steps) to 19 min (80 atoms, 3×3×3 k-mesh, 4 steps) on 16 vCPUs (AMD EPYC), summing to 30 min.", "r²SCAN+U single point with band energies, 4 runs (spin-polarised): from 30 s (20 atoms, 200 k-points, bands at 101 k-points) to 11 min (80 atoms, 48 k-points, bands at 31 k-points) on 16 vCPUs (AMD EPYC), summing to 22 min.", "The learned potential PET-OMat, relaxations of the shaken end members, with the choice of their supercell (80 atoms): 32 s on 4 vCPUs (Intel Xeon).", "icet and the learned potential PET-OMat, search for a special quasirandom structure, and its relaxation to start DFT from (80 atoms): 31 s on 4 vCPUs (Intel Xeon).", "r²SCAN+U relaxation, with its SCF unconverged (80 atoms, 3×3×3 k-mesh, spin-polarised): 54 min on 16 vCPUs (AMD EPYC).", "r²SCAN+U relaxation, unconverged (80 atoms, 3×3×3 k-mesh, spin-polarised, 6 steps): 5.1 h on 32 vCPUs (Intel Xeon).", "HSE06 single point with band energies (80 atoms, 8 k-points, bands at 3 k-points, spin-polarised): 9.7 min on 32 vCPUs (AMD EPYC).", "Together these used 214 vCPU-hours.", "Its runs, timed or not, include those on its pure end members."]}}